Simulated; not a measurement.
{"formula": "Rb3CuNi2F9", "space_group": "C2/m", "property": "band gap", "method": {"name": "HSE06, without phonons or spin–orbit coupling", "program": "dft", "known_error": "In our tests on 44 magnetic insulators of 3d metals, HSE06 missed the measured gap, mostly an edge of absorption, by 0.7 eV on average, and was usually too wide."}, "notes": ["Whether the gap is direct is judged in the zone of the magnetic cell, which is twice as large as the crystal's primitive cell and folds its bands.", "Excitations within a partly filled d shell can absorb light far below this gap.", "The remaining notes are on the crystal's structure and ground state.", "r²SCAN+U can choose the wrong magnetic order, or give one to a crystal that really has none."], "structure": {"cell": {"a": 10.179, "b": 5.683, "c": 7.091, "beta": 92.74}, "sites": [["Rb", "2a", 0, 0, 0], ["Rb", "4i", 0.3301, 0, 0.6665], ["Cu", "2c", 0, 0, 0.5], ["Ni", "4i", 0.3372, 0, 0.1649], ["F", "2b", 0, 0.5, 0], ["F", "4e", 0.25, 0.25, 0], ["F", "4i", 0.1837, 0, 0.3237], ["F", "8j", 0.0762, 0.2435, 0.6647]], "relaxed_in": "r²SCAN+U (U = 2.4 eV on Ni)", "starting_structure": "a calculated one from the Alexandria database"}, "values": {"band_gap_eV": 4.33, "gap_type": "indirect, but nearly direct", "least_direct_gap_eV": 4.36, "sizes_of_the_largest_moments_within_atomic_spheres_μB": {"Ni": 1.74, "Cu": 0.82}}, "ground_state": {"method": "r²SCAN+U", "program": "dft", "energy_above_hull_meV_per_atom": 13, "band_gap_eV": 1.31, "magnetic_order": "antiferromagnetic"}, "notes_on_the_results": {"notes": ["The remaining notes are on the crystal's structure and ground state.", "The crystal's relaxation began in space group P-3m1 with 15 atoms in the primitive cell, and didn't keep that symmetry."]}, "run_times": {"this_property": ["HSE06 single point with band energies (30 atoms, 18 k-points, bands at 7 k-points, spin-polarised): 61 s on 16 vCPUs (Intel Xeon)."]}}